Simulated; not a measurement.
{"formula": "Co2TaGa", "space_group": "P6_3/mmc", "property": "relaxed structure and formation energy", "method": {"name": "r²SCAN", "program": "dft", "known_error": "On magnetic metals in our tests, it missed measured formation enthalpies by 0.08 eV per atom and volumes by 2% on average. Its competing phases and elements may have used any of our builds. Put on one zero, their energies agreed within 0.13 meV per atom in nine of ten, but about one magnetic run in fifty ended in another state."}, "notes": ["A learned potential took the relaxation's first steps, and DFT finished it. No distortion of lower symmetry was looked for, except any that an order of spins or orbitals brings, so the crystal may be unstable against one.", "The values with spin–orbit coupling rest on a further run, with no atom moved and the spins started along c. All the others leave it out.", "The hull is built from a list of measured and predicted phases of these elements, in the same method. Most of those were relaxed by a learned potential and then loosely by DFT, which in a few left the potential's cell as it was.", "In our tests the cohesive energies of 22 transition metals missed by 0.4 eV per atom on average, and a compound carries its elements' errors in proportion.", "The states at the Fermi level are averaged over about 0.1 eV.", "r²SCAN puts the magnetic metals Cr, Fe and Co too low in energy beside many of their compounds, so one that has been made can seem unstable, most of all where that element is among its competing phases. In our tests, the formation energies of CoSb, Co₂P, Zr₂Co, HfCo₂, FeGe, FeSi and Cr₃Si lay about 0.1 to 0.2 eV per atom above measured ones, but those of Pt's alloys with Cr or Fe (CrPt₃, FePt, FePt₃ and Fe₃Pt) lay about as far below.", "r²SCAN can give a metal moments that are too large, or that the real one lacks, and can choose the wrong order."], "caution": "Some of these results are doubtful; see the notes after them.", "structure": {"cell": {"a": 4.033, "c": 7.662}, "sites": [["Co", "4f", "1/3", "2/3", 0.5974], ["Ta", "2c", "1/3", "2/3", 0.25], ["Ga", "2a", 0, 0, 0]], "relaxed_in": "r²SCAN", "before_relaxation": {"source": "a calculated one from the Open Quantum Materials Database", "space_group": "P6_3/mmc", "cell": {"a": 3.992, "c": 7.776}, "sites": [["Co", "4f", "1/3", "2/3", 0.5943], ["Ta", "2c", "1/3", "2/3", 0.25], ["Ga", "2a", 0, 0, 0]]}}, "values": {"formation_energy_eV_per_atom": -0.233, "energy_above_hull_meV_per_atom": 137, "cohesive_energy_eV_per_atom": 5.3, "band_gap_eV": 0.0, "states_at_fermi_level_per_eV_per_atom": 0.28, "unenhanced_sommerfeld_coefficient_mJ_per_K2_per_mol_of_atoms": 0.65, "density_g_per_cm3": 11.34, "volume_Å3_per_atom": 13.49, "magnetic_order": "antiferromagnetic", "kind_of_order_is_decided_in_this_method": true, "net_moment_μB_per_formula_unit": 0.0, "formation_energy_with_spin_orbit_eV_per_atom": -0.233, "band_gap_with_spin_orbit_eV": 0.0, "states_at_fermi_level_with_spin_orbit_per_eV_per_atom": 0.28, "dimensions_of_bonding": 3, "is_polar": false, "nearest_neighbours_Å": {"Co–Co": 2.34, "Co–Ga": 2.45, "Co–Ta": 2.61}, "neighbours": {"Co": "4 Co (1 at 2.34 and 3 at 2.77 Å), 3 Ga at 2.45 Å and 4 Ta (3 at 2.61 and 1 at 2.66 Å)", "Ta": "8 Co (6 at 2.61 and 2 at 2.66 Å) and 6 Ga at 3.02 Å", "Ga": "6 Co at 2.45 Å and 6 Ta at 3.02 Å"}, "shortest_distances_of_other_pairs_Å": {"Ga–Ga": 3.83}, "lowest_mixture_of_other_formulas": [{"formula": "TaCo3Ga2", "space_group": "P-3m1", "share_of_atoms": 0.75, "formation_energy_eV_per_atom": -0.275, "structure_is_from": "Alexandria"}, {"formula": "TaCo", "space_group": "Pm-3m", "share_of_atoms": 0.25, "formation_energy_eV_per_atom": -0.207, "structure_is_from": "the Materials Project"}], "energy_above_that_mixture_meV_per_atom": 25}, "measured": ["Measured on TaGaCo2 (Fm-3m): volume 12.99 Å³/atom (diffraction)."], "notes_on_the_results": {"notes": ["The formation energy is relative to ferromagnetic fcc Co (lower in r²SCAN than its usual form), bcc Ta and α-Ga.", "The crystal lies 137 meV per atom above another structure of this formula, a measured one (COD 1524886) in space group Fm-3m. That structure has a formation energy of −0.370 eV per atom and 12.9 Å³ per atom, and is listed with 4 atoms in its primitive cell. On its own mesh of k-points, that structure's gap is zero in r²SCAN.", "In its magnetic order, a distortion strains the crystal by up to 0.6%, which is averaged out in the structure that is given.", "It has no gap, as the valence and conduction bands overlap, by at least 0.54 eV.", "With spin–orbit coupling it has no gap, as the valence and conduction bands overlap by at least 0.47 eV. Without it there is none, as they overlap by at least 0.54 eV. The two overlaps come from different k-points, so a change in them needn't all be the coupling's."]}, "run_times": {"relaxation_and_ground_state": ["The learned potential PET-OMat, first guess at the structure, which DFT may not use (8 atoms): 10 s on 4 vCPUs (AMD EPYC).", "r²SCAN single point, 8 runs (8 atoms): from 8 s (405 k-points, light settings) to 22 s (405 k-points, spin-polarised, light settings) on 4 vCPUs (Intel Xeon), summing to 1.9 min.", "r²SCAN single point, 4 runs (16 atoms, spin-polarised): from 14 s (250 k-points, light settings) to 26 s (450 k-points) on 16 vCPUs (Intel Xeon), summing to 71 s.", "r²SCAN relaxation, 3 runs (spin-polarised): from 11 s (8 atoms, 500 k-points, 5 steps) to 50 s (16 atoms, 168 k-points, 8 steps) on 16 vCPUs, summing to 80 s.", "r²SCAN relaxation (8 atoms, 405 k-points, 6 steps): 16 s on 4 vCPUs (Intel Xeon).", "r²SCAN single point (8 atoms, 405 k-points, spin-polarised, light settings): 25 s on 4 vCPUs (Intel Xeon).", "r²SCAN single point, 2 runs (16 atoms, 250 k-points, spin-polarised, light settings): 50 to 57 s each on 16 vCPUs (Intel Xeon).", "r²SCAN relaxation (16 atoms, 168 k-points, spin-polarised, 6 steps): 5.3 min on 16 vCPUs (Intel Xeon).", "r²SCAN single point with band energies, 3 runs (16 atoms, 450 k-points, spin-polarised): from 29 s (bands at 27 k-points) to 51 s (bands at 198 k-points) on 16 vCPUs (Intel Xeon), summing to 1.9 min.", "r²SCAN single point with density of states (16 atoms, 108 k-points, 864-point k-mesh for the density of states, spin-polarised): 33 s on 16 vCPUs (Intel Xeon).", "r²SCAN+SOC single point with density of states (16 atoms, 108 k-points, 864-point k-mesh for the density of states): 1.7 min on 16 vCPUs (Intel Xeon).", "r²SCAN+SOC single point with band energies (16 atoms, 108 k-points, bands at 16 k-points): 68 s on 16 vCPUs (Intel Xeon).", "Together these used 4.1 vCPU-hours."]}}